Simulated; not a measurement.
{"formula": "La2CrVS6", "space_group": "P2_1/c", "property": "magnetic ordering temperature, exchange couplings and magnons", "method": {"name": "r²SCAN fit to collinear orders' energies, with a classical Monte Carlo", "program": "The DFT code and UppASD 6.0.2", "known_error": "On insulators in our tests, it came within a quarter of the measured ordering temperature for 8 of 17, and was mostly too high."}, "notes": ["The couplings are from the energies of collinear orders, with the relaxed crystal held. 25 runs were made, in cells of up to 40 atoms. The k-meshes have 27 to 54 points.", "The Curie–Weiss temperature is much rougher than an ordering temperature, and can have the wrong sign where couplings compete.", "A coupling's neighbours are the number of such pairs that an atom of its first site has, on average.", "For Cr, Mn, Fe and Ni, r²SCAN's couplings are about 1.2 to 2.2 times too strong (judging by Alaei et al., arXiv:2504.15764). Classical spins order too low, which partly hides that in the temperature.", "The remaining notes are on the crystal's structure and ground state.", "r²SCAN can choose the wrong magnetic order, or give one to a crystal that really has none."], "caution": "Some of these results are doubtful; see the notes after them.", "structure": {"cell": {"a": 6.391, "b": 6.988, "c": 11.242, "beta": 124.45}, "sites": [["La", "4e", 0.215, 0.0914, 0.7491], ["Cr", "2a", 0, 0, 0], ["V", "2d", 0.5, 0, 0.5], ["S", "4e", 0.1366, 0.1954, 0.4518], ["S", "4e", 0.2687, 0.6909, 0.4545], ["S", "4e", 0.3478, 0.0171, 0.2497]], "relaxed_in": "r²SCAN", "starting_structure": "a calculated one from the Alexandria database"}, "values": {"curie_temperature_K": 78, "mean_field_temperature_K": 108, "curie_weiss_temperature_K": 101, "model_keeps_the_order": true, "magnon_bandwidth_meV": 43, "spin_wave_stiffness_meV_Å2": 89, "exchange_stiffness_pJ_per_m": 0.86, "mean_spins_with_what_they_induce_μB": {"Cr": 3.0, "V": 2.0}, "chief_couplings": [{"pair": "Cr–V", "distance_Å": 4.64, "neighbours": 2, "J_meV": 5.96}, {"pair": "Cr–V", "distance_Å": 4.73, "neighbours": 2, "J_meV": 3.64}, {"pair": "Cr–V", "distance_Å": 4.73, "neighbours": 2, "J_meV": 3.28}, {"pair": "V–V", "distance_Å": 6.39, "neighbours": 2, "J_meV": 1.2}, {"pair": "V–V", "distance_Å": 6.62, "neighbours": 4, "J_meV": 0.46}, {"pair": "V–V", "distance_Å": 9.27, "neighbours": 2, "J_meV": -1.29}, {"pair": "Cr–Cr", "distance_Å": 6.62, "neighbours": 4, "J_meV": -0.4}, {"pair": "Cr–Cr", "distance_Å": 9.27, "neighbours": 2, "J_meV": 2.14}]}, "ground_state": {"method": "r²SCAN", "program": "dft", "energy_above_hull_meV_per_atom": 19, "magnetic_order": "ferromagnetic"}, "notes_on_the_results": {"notes": ["They are fitted to E = −Σ J e·e over pairs of unit vectors, so a positive J favours parallel spins. There are 15 couplings, out to 9.3 Å, which take in those of longer bonds. Of the couplings, 7 are too small to tell from none, and taken as none. The fit has no separate term for 2 bonds within that reach, the shortest at 7.91 Å, so their couplings are either missing or taken in by others. The fit misses the energies by 0.58 meV per spin, where those energies span 26 meV per spin. With only 7 of the couplings it misses by 0.97, so the others may be standing in for something else, and the results are rough.", "All of one atom's couplings add up to: Cr +28.5, V +27.5 meV.", "In the model this order is stable against every small turn, so no spiral, canting or other order lies lower.", "The magnons are from linear spin-wave theory without anisotropy. Their stiffness is the geometric mean of three principal values that run from 68 to 130 meV Å².", "With the same couplings, quantum spins that all had one S would have mean-field and Curie–Weiss temperatures (S + 1)/S times as large as these classical ones. But the model's moments differ in size, and if the real spins do too, no such factor holds.", "The remaining notes are on the crystal's structure and ground state.", "Without a U, the gap in r²SCAN of a compound with moments on an open d shell can be several times too narrow."]}, "run_times": {"this_property": ["r²SCAN single point, 25 runs (spin-polarised): from 20 s (20 atoms, 54 k-points) to 58 s (40 atoms, 30 k-points) on 16 vCPUs (AMD EPYC), summing to 15 min.", "UppASD, classical Heisenberg Monte Carlo temperature scan with the model's ground state and spin waves (4 spins and 26 couplings per cell, supercells of some thousands of spins): 20 s on 16 vCPUs (AMD EPYC).", "Together these used 4.1 vCPU-hours."]}}